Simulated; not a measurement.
{"material": "amorphous Si₆₉La₂₁Al₁₀ oxide", "nominal_atomic_percent": {"Al": 3.51, "La": 7.38, "O": 64.85, "Si": 24.25}, "how_its_cells_were_made": "The learned potential PET-MAD-S 1.6 cooled 6 melts of about 100 atoms (starting temperature 3500 to 4400 K) at 77 to 97 K/ps, with its pressure corrected to DFT's, to 45% of their starting temperature, and then to 300 K in a few ps. VASP, in r²SCAN+rVV10 without spin, then relaxed each glass's atoms and volume at 0 K. Springs kept the hot anions from pairing. So fast a quench leaves more disorder than a real glass has, and the composition may really crystallise or unmix.", "cell": "Number 3 of 6. One cell's values scatter about the glass's.", "atoms_in_the_cell": {"Al": 3, "La": 7, "O": 63, "Si": 24}, "structure": {"method": "A learned potential's quench, last relaxed in r²SCAN+rVV10 by our DFT code.", "cubic_cell_side_angstrom": 11.15, "positions_angstrom": {"Al": [[7.46, 6.97, 10.45], [1.44, 2.32, 3.03], [3.83, 3.46, 4.6]], "La": [[2.79, 6.86, 11.08], [8.88, 6.01, 7.22], [7.72, 10.07, 3.07], [1.62, 3.15, 10.03], [6.36, 9.31, 7.59], [10.03, 0.77, 8.36], [0.93, 5.34, 5.13]], "O": [[1.75, 5.37, 9.34], [6.57, 8.46, 10.01], [4.66, 10.18, 10.53], [1.26, 5.05, 0.71], [5.06, 3.82, 10.13], [6.34, 9.41, 5.08], [9.78, 1.74, 5.91], [2.04, 10.53, 10.96], [3.8, 0.22, 1.6], [7.23, 7.31, 6.15], [8.58, 4.07, 6.32], [2.49, 8.15, 9.33], [3.69, 1.46, 10.42], [1.95, 9.44, 7.11], [9.4, 11.04, 4.13], [8.43, 2.31, 8.89], [9.93, 6.53, 5.04], [9.67, 1.79, 1.72], [5.76, 1.24, 3.12], [2.11, 6.85, 7.11], [4.91, 7.01, 4.96], [7.53, 3.15, 2.32], [11.15, 6.34, 2.76], [4.74, 2.64, 1.21], [5.83, 2.03, 8.08], [4.71, 2.74, 5.89], [4.36, 8.47, 7.42], [7.04, 5.7, 9.27], [2.11, 3.22, 5.61], [10.88, 10.8, 1.02], [9.56, 3.39, 3.92], [5.12, 8.29, 1.09], [7.42, 11.14, 8.48], [5.36, 3.77, 3.68], [5.22, 4.63, 7.74], [0.37, 8.36, 4.24], [0.1, 5.18, 7.27], [9.2, 8.28, 2.95], [0.89, 2.18, 7.92], [6.66, 7.62, 3.27], [6.99, 6.47, 0.9], [6.95, 10.16, 0.92], [9.92, 4.36, 1.52], [6.4, 1.54, 10.51], [4.64, 6.21, 2.38], [0.29, 8.45, 11.04], [3.22, 2.2, 3.32], [10.1, 9.73, 9.12], [0.54, 1.27, 4.0], [7.41, 2.24, 4.79], [4.56, 6.28, 9.9], [3.28, 2.82, 7.99], [2.73, 7.51, 3.6], [2.28, 10.03, 4.51], [10.91, 1.7, 10.42], [0.16, 10.88, 6.04], [1.19, 1.91, 1.33], [2.57, 0.75, 6.39], [0.92, 3.99, 3.08], [3.22, 5.11, 4.35], [11.07, 7.3, 8.61], [1.64, 9.17, 1.99], [9.1, 7.38, 10.1]], "Si": [[5.07, 2.38, 10.81], [10.92, 1.27, 0.82], [1.01, 6.17, 8.17], [4.83, 3.08, 7.41], [5.49, 5.17, 9.25], [5.91, 9.34, 0.06], [10.25, 7.42, 3.71], [6.32, 7.81, 4.9], [0.88, 9.74, 0.67], [4.37, 1.54, 2.34], [10.39, 8.3, 9.73], [6.51, 2.69, 3.52], [8.8, 2.9, 5.3], [0.25, 4.96, 1.93], [2.15, 2.24, 6.91], [9.15, 3.19, 2.35], [3.53, 11.13, 0.01], [1.77, 10.55, 5.99], [1.76, 8.81, 3.58], [10.54, 0.64, 4.9], [2.82, 8.24, 7.77], [3.93, 6.45, 3.83], [7.08, 1.49, 8.98], [5.93, 7.09, 1.9]]}}, "density": {"method": "The volume that VASP's r²SCAN+rVV10 gave after the learned potential's quench.", "known_error": "It was 4% from the measured density (root mean square) in 45 oxide glasses and dense films.", "g_per_cm3": 3.28}, "thermal_conductivity": {"method": "Calculated by the harmonic theory of Allen and Feldman, in r²SCAN+rVV10 without spin, by our plane-wave PAW DFT code. That relaxed the cell's atoms again at its volume, to 0.003 eV/Å, and found its force constants by perturbation theory, at 500 eV and Γ. They were interpolated to 4×4×4 wavevectors, with the long-ranged forces of the Born charges. A mode's diffusivity sums its couplings to the others by the heat flux, and we gave that sum's delta function a Gaussian's standard deviation of 1.4 meV, which is four spacings of the lower half of the modes. The modes have Bose–Einstein statistics, and the structure is frozen at every temperature. Anharmonicity, the long free paths of sound waves, any electrons' heat and a film's interfaces are left out.", "known_error": "It usually reads low, and it failed its check on films. For about 55 bulk oxide glasses at room temperature, it gave a median 0.8 of the measured value, and 0.65 to 1.1 for eight in ten. About a quarter of those were measured as diffusivities, which we multiplied by our own heat capacities. For 19 oxide and nitride films the median was 0.8 too, but that range was 0.5 to 1.6, and it predicted the changes between one laboratory's films no better than assuming none. In–Zn and In–Ga–Zn oxides read 0.45 to 0.75, and no oxide of Hf or Zr could be checked. Other temperatures are nearly unchecked, and the cold values can be much lower still, as Si₃N₄'s was at 100 K.", "at_300_k_w_per_m_k": 0.699, "along_x_y_and_z_at_300_k_w_per_m_k": [0.79, 0.694, 0.614], "by_temperature_w_per_m_k": {"100 K": 0.37, "150 K": 0.497, "200 K": 0.585, "250 K": 0.65, "300 K": 0.699, "400 K": 0.769, "500 K": 0.813, "600 K": 0.842}}, "dielectric_response": {"method": "Perturbation theory in r²SCAN+rVV10 by our DFT code, on a shifted 2×2×2 mesh, with the ions' part from the harmonic modes at Γ. One soft mode can dominate that part in a cell.", "known_error": "These weren't themselves checked against measurements. In 356 oxide cells both constants were a median 2% above those of a method in VASP, whose static constant erred by about 25% against measured oxides. That one was 1.6 to 1.8 times too high for five of nine films with much La or Zr, and only 0.4 to 0.6 of the four highest measured constants, those of Nb₂O₅, SrTa₂O₆, LaLuO₃ and a bismuth borate.", "electronic_dielectric_constant": 2.63, "static_dielectric_constant": 7.36, "mean_born_charges_e": {"Al": 2.8, "La": 3.88, "O": -1.79, "Si": 3.23}}, "run_times": ["r²SCAN+rVV10 relaxation, perturbation theory with a field and Allen–Feldman sums in our DFT code (97 atoms): 413 s on 16 vCPUs (AMD EPYC)."]}